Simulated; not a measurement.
{"formula": "Rh2Zn2Si", "space_group": "P4/mbm", "property": "relaxed structure and formation energy", "method": {"name": "r²SCAN", "program": "dft", "known_error": "On alloys and other crystals with few anions or none in our tests, it missed measured formation enthalpies by 0.05 eV per atom and volumes by 1.5% on average. Its competing phases and elements may have used any of our builds. Put on one zero, their energies agreed within 0.13 meV per atom in nine of ten, but about one magnetic run in fifty ended in another state."}, "notes": ["A learned potential took the relaxation's first steps, and DFT finished it. No distortion of lower symmetry was looked for, except any that an order of spins or orbitals brings, so the crystal may be unstable against one.", "The hull is built from a list of measured and predicted phases of these elements, in the same method. Most of those were relaxed by a learned potential and then loosely by DFT, which in a few left the potential's cell as it was.", "In our tests the cohesive energies of 22 transition metals missed by 0.4 eV per atom on average, and a compound carries its elements' errors in proportion.", "The states at the Fermi level are averaged over about 0.1 eV.", "The formation energy is relative to fcc Rh, hcp Zn and diamond Si.", "Our list of phases has no other structure of this formula, so none was compared."], "structure": {"cell": {"a": 6.05, "c": 3.971}, "sites": [["Rh", "4g", 0.157, 0.657, 0], ["Zn", "4h", 0.3497, 0.8497, 0.5], ["Si", "2a", 0, 0, 0]], "relaxed_in": "r²SCAN", "before_relaxation": {"source": "a calculated one from the Alexandria database", "space_group": "P4/mbm", "cell": {"a": 6.114, "c": 4.007}, "sites": [["Rh", "4g", 0.1573, 0.6573, 0], ["Zn", "4h", 0.3493, 0.8493, 0.5], ["Si", "2a", 0, 0, 0]]}}, "values": {"formation_energy_eV_per_atom": -0.51, "energy_above_hull_meV_per_atom": 107, "cohesive_energy_eV_per_atom": 4.21, "band_gap_eV": 0.0, "states_at_fermi_level_per_eV_per_atom": 0.4, "unenhanced_sommerfeld_coefficient_mJ_per_K2_per_mol_of_atoms": 0.95, "density_g_per_cm3": 8.33, "volume_Å3_per_atom": 14.53, "magnetic_order": "none", "dimensions_of_bonding": 3, "is_polar": false, "nearest_neighbours_Å": {"Rh–Si": 2.28, "Zn–Zn": 2.57}, "neighbours": {"Rh": "2 Si at 2.28 Å (139° apart), 6 Zn (2 at 2.58 and 4 at 2.72 Å) and 1 Rh at 2.69 Å", "Zn": "5 Zn (1 at 2.57 and 4 at 3.26 Å), 6 Rh (2 at 2.58 and 4 at 2.72 Å) and 4 Si at 3.04 Å", "Si": "4 Rh at 2.28 Å and 8 Zn at 3.04 Å [distorted cuboctahedron]"}, "shortest_distances_of_other_pairs_Å": {"Si–Si": 3.97}, "lowest_mixture_of_other_formulas": [{"formula": "RhZn3", "space_group": "I4/mmm", "share_of_atoms": 0.4, "formation_energy_eV_per_atom": -0.386, "structure_is_from": "Alexandria"}, {"formula": "RhSi", "space_group": "Pnma", "share_of_atoms": 0.3, "formation_energy_eV_per_atom": -0.846, "structure_is_from": "the Materials Project"}, {"formula": "Rh3Zn2Si", "space_group": "Cmmm", "share_of_atoms": 0.3, "formation_energy_eV_per_atom": -0.696, "structure_is_from": "Alexandria"}], "energy_above_that_mixture_meV_per_atom": 107}, "notes_on_the_results": {"notes": ["No lower state came from starting with parallel spins."]}, "run_times": {"relaxation_and_ground_state": ["The learned potential PET-MAD, first guess at the structure, which DFT may not use (10 atoms): 9 s on 4 vCPUs (AMD EPYC).", "r²SCAN single point, 5 runs (10 atoms): from 8 s (216 k-points, light settings) to 13 s (576 k-points) on 4 vCPUs (Intel Xeon), summing to 54 s.", "r²SCAN relaxation (10 atoms, 250 k-points, 5 steps): 14 s on 4 vCPUs (Intel Xeon).", "r²SCAN relaxation (10 atoms, 576 k-points, 4 steps): 13 s on 16 vCPUs (Intel Xeon).", "r²SCAN single point with band energies (10 atoms, 300 k-points, bands at 163 k-points): 13 s on 16 vCPUs (Intel Xeon).", "Together these used 12 vCPU-minutes."]}}